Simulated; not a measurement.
{"formula": "Cu2As2Se5", "space_group": "C2/m", "property": "electric field gradients and quadrupole couplings", "method": {"name": "r²SCAN+rVV10", "program": "dft", "known_error": "In our tests on 74 crystals, 83 quadrupole couplings of various elements lay typically 10% from the measured ones, and within 25% four times in five, though small ones can be far off."}, "notes": ["The gradients are for atoms at rest. Vzz is the tensor's principal value of largest size. A coupling is the size of eQVzz/h, for the isotope's tabulated quadrupole moment Q (Stone, IAEA, INDC(NDS)-0833, 2021). A site's number counts its element's sites in the structure's order."], "caution": "Some of these results are doubtful; see the notes after them.", "structure": {"cell": {"a": 18.546, "b": 3.514, "c": 6.452, "beta": 99.22}, "sites": [["Cu", "4i", 0.4055, 0, 0.0147], ["As", "4i", 0.0973, 0, 0.5198], ["Se", "2a", 0, 0, 0], ["Se", "4i", 0.1667, 0, 0.8663], ["Se", "4i", 0.3355, 0, 0.6316]], "relaxed_in": "r²SCAN+rVV10", "starting_structure": "a calculated one from the Alexandria database"}, "values": {"sites": {"Cu": {"Vzz_1e21_V_per_m2": -3.75, "asymmetry": 0.49, "Vzz_axis": "towards a neighbouring Se", "isotope": "63Cu", "quadrupole_coupling_size_MHz": 20.0, "highest_NQR_line_MHz": 10.4}, "As": {"Vzz_1e21_V_per_m2": -13.9, "asymmetry": 0.11, "isotope": "75As", "quadrupole_coupling_size_MHz": 104, "highest_NQR_line_MHz": 52.2}, "Se1": {"Vzz_1e21_V_per_m2": -32.5, "asymmetry": 0.25}, "Se2": {"Vzz_1e21_V_per_m2": 22.4, "asymmetry": 0.09}, "Se3": {"Vzz_1e21_V_per_m2": -40.4, "asymmetry": 0.18}}}, "ground_state": {"method": "r²SCAN+rVV10", "program": "dft", "energy_above_hull_meV_per_atom": 72, "magnetic_order": "none"}, "notes_on_the_results": {"notes": ["By Löwdin's projections, Cu's d orbitals hold 9.66 electrons, and dxy + dx²−y² − (dxz + dyz)/2 − dz² is −0.20, with z along the axis of Vzz. These counts move charge from anions to cations, so they compare only between sites with like neighbours, and to about 0.03 electron. A positive imbalance makes Vzz more positive, but uneven p orbitals, which aren't counted, often outweigh it.", "At As, Se1, Se2 and Se3, a coarser mesh of k-points may change the gradient by up to a quarter, or by 0.04 × 10²¹ V/m² where it is small."]}, "run_times": {"this_property": ["r²SCAN+rVV10 single point with electric field gradients, 2 runs (9 atoms): 27 s (972 k-points) and 42 s (2,112 k-points) on 16 vCPUs (AMD EPYC).", "r²SCAN+rVV10 single point (9 atoms, 480 k-points): 22 s on 16 vCPUs (AMD EPYC).", "Together these used 24 vCPU-minutes."]}}